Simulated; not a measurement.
{"fragment": "CF3CO", "formula": "C2OF3", "covered_by": "I*, 4 in the cell, or 4.0 a nm²", "face": "Rh(111)", "about": "Part of a network of reactions for the thermal atomic layer deposition of Rh on itself. The slab was cut from the crystal at rev-vdW-DF2's lattice (a = 3.811 Å), and is 6.6 Å thick, with its lowest 50% of atoms held. In rev-vdW-DF2's tests of this slab with Cl, CO and an adatom, a finer k-mesh than the energies' moved an energy of adsorption by up to 0.01 eV (0.6%), a wider cell (where the site was the same) by 0.04 eV (2.1%), and more held layers by 0.06 eV (3.0%), where the percentages are of those energies' mean size. The clean slab has no moment in rev-vdW-DF2, but r²SCAN+rVV10 has a magnetic state that is 3 meV an atom lower, which isn't used.", "method": "Plane-wave PAW DFT in our DFT code. rev-vdW-DF2 made the structures and vibrations, from starts that learned potentials proposed, and r²SCAN+rVV10, optB88-vdW and RPBE are single points on those structures. optB88-vdW is close kin to rev-vdW-DF2, so their agreement shows little. RPBE has no dispersion, so it binds large fragments too weakly, to the slab and to each other. A star marks what is adsorbed. Energies are electronic, with no zero-point energy unless they say so. PET-MAD ran with D3 dispersion. The slab is Rh64, with its lowest 32 atoms held, in a cell of 1.01 nm² by 25 Å, with a dipole correction. Its k-mesh is 2×2 shifted for structures and 3×3 shifted for energies, which are extrapolated from a Gaussian smearing of 0.2 eV. Each energy had a search for lower electronic states. rev-vdW-DF2's also tested for a magnet, and the other methods have spin only where it found one. In a bond or a structure the slab's atoms are marked (s) and the layer's (l), and z is from the slab's highest atom under the layer alone. Atoms count as bonded within 1.22 times the sum of their covalent radii plus 0.1 Å, and hollows of different stacking aren't told apart. Wavenumbers are with the slab held still, so by the reduced mass the stretch of a bond to one of its atoms is too low, by up to about half where that atom is much the lighter. The layer is held still too, so the stretch of a heavy atom's bond to one of its light atoms can be several times too low. The layer's copies are spectators, and whatever the equation names is added to them. Every structure has that same count, which stay whole on the slab but are arranged anew, and its energy is taken against the layer alone, as its own search arranged it, which needn't be the lowest way. What is added can squeeze the spectators into the rest of a small cell, which can cost more than on a wide face at this coverage. Only a metal atom that is added, bare or in a complex, may bond to spectators, and not if one of its ligands is their like. Any other bond to one counts as another species, and so as another step. Whether such a layer would form, or last at a process's temperature, isn't tested here.", "the_layer_alone_in_rev-vdW-DF2": {"copies_by_their_bonds": {"I to 3 Rh": 4}}, "known_errors": ["Against 9 binding energies of H, O and small molecules on Ru, Rh and Ir, derived from measurements, the mean absolute error was 0.33 eV (29% of the mean size) in rev-vdW-DF2, 0.49 (43%) in r²SCAN+rVV10, 0.33 (29%) in optB88-vdW and 0.29 (25%) in RPBE. In rev-vdW-DF2, all of them were too strong. RPBE's error is mostly that of NH₃ and two alkanes, which it binds too weakly or not at all. In rev-vdW-DF2, 7 differences between them of over 0.2 eV (0.61 on average) were 25% off, and 100% had the right sign. So rev-vdW-DF2 missed our pass mark (0.2 eV and 25%, with differences under 50% off and 85% right in sign). Trends between faces are barely tested. No measured case had a halogen, a precursor or a large ligand, or was on Mo or a compound.", "That check is of clean faces. Among spectators only two values were checked, water's binding among O on Ru and CO's barrier to burning among O on Rh (with 0.44 of a layer, against the measured 0.5), and the mean absolute error was 0.18 eV (20% of the mean size) in rev-vdW-DF2, 0.33 (37%) in r²SCAN+rVV10, 0.18 (21%) in optB88-vdW and 0.27 (30%) in RPBE. These are too few for a pass.", "A lower arrangement may exist. A fragment that is no step's reactant has seldom had such a start.", "Of 161 random states and tops on covered faces, a search twice as long from another seed found one lower by over 0.1 eV for 29 (18%), by 1.12 eV at most, and only a higher one for 25. It found one for 1 of the 2 that had none.", "In 14 random cases with no spin in the narrower cells, VASP's r²SCAN+rVV10 gave the saddles' heights over their two ends within 0.008 eV of this program's on average (1.0% of their mean size), and 0.04 eV at worst."], "search": "The learned potential PET-MAD relaxed 72 starts, and then 32 changes to the lowest. Some were set aside, as it bonded to a spectator (17 starts); it broke up (1 start). Another learned potential relaxed the lowest again. DFT relaxed 5 of the proposed structures.", "reaction": "H2O(g) + 2 CH4(g) + 3 HF(g) → CF3CO* + 6.5 H2(g)", "its_energy_eV": {"covered": {"rev-vdW-DF2": 3.78, "r²SCAN+rVV10": 3.89, "optB88-vdW": 3.58, "RPBE": 5.38, "range": "1.80 eV, 43% of their mean size (0.31 eV without RPBE)", "signs": "agree"}, "clean": {"rev-vdW-DF2": 3.63, "r²SCAN+rVV10": 3.69, "optB88-vdW": 3.49, "RPBE": 5.1}}, "rise_from_the_clean_face_eV": {"rev-vdW-DF2": 0.16, "r²SCAN+rVV10": 0.19, "optB88-vdW": 0.09, "RPBE": 0.28, "range": "0.19 eV, 106% of their mean size (0.10 eV without RPBE)", "signs": "agree"}, "in_rev-vdW-DF2": {"bonded": "O to 1 Rh; C to 1 Rh", "bonded_on_the_clean_face": "O to 1 Rh; C to 2 Rh", "bonds_to_the_slab_Å": {"O1–Rh(s)": [2.16], "C2–Rh(s)": [1.92]}, "own_bonds_Å": {"O1–C2": 1.26, "C2–C3": 1.55, "C3–F4": 1.35, "C3–F5": 1.35, "C3–F6": 1.36}, "bader_charge_e": -0.45, "bader_charges_e": {"O1": -1.04, "C2": 0.73, "C3": 1.76, "F4": -0.62, "F5": -0.64, "F6": -0.63}, "work_function_eV": {"the_layer_alone": 4.45, "with_it": 4.8}, "wavenumbers_cm-1": "28 45 70 135 151 236 250 386 436 470 541 599 702 879 1065 1104 1154 1412", "to_the_nearest_spectators_Å": ["O1–I(l) 3.36", "F6–I(l) 3.66", "C2–I(l) 3.86"], "structure_Å": "O1 0.00 0.00 2.09; C2 -0.61 1.09 1.92; C3 -1.05 1.79 3.23; F4 -0.92 0.98 4.31; F5 -2.34 2.19 3.17; F6 -0.29 2.89 3.44; Rh(s) 0.41 -0.52 0.03; Rh(s) -0.90 1.80 0.16; I(l) 3.20 1.03 2.15; I(l) -2.22 5.72 2.15; I(l) -3.66 -1.28 2.16"}, "run_times": ["a search for a fragment's layers with the learned potential PET-MAD (74 atoms): 710 s on 16 vCPUs (AMD EPYC).", "anneals by molecular dynamics, and relaxations with a learned potential, and not DFT (68 atoms): 116 s on one shared H100.", "relaxations with a learned potential, and not DFT, 2 runs (68 to 74 atoms): 1 to 2 s each on one shared H100.", "rev-vdW-DF2 relaxation of a slab in our DFT code, 9 runs (68 to 74 atoms): 39 to 152 s each on 16 vCPUs (AMD EPYC, Intel Xeon).", "rev-vdW-DF2 single point on a slab in our DFT code, with a search for lower electronic states, 5 runs (68 to 74 atoms): 23 to 1,189 s each on 16 vCPUs (AMD EPYC, Intel Xeon).", "a search for a fragment's poses with the learned potential PET-MAD (70 atoms): 527 s on 16 vCPUs (AMD EPYC).", "a search for a fragment's poses among spectators with the learned potential PET-MAD (74 atoms): 246 s on 16 vCPUs (Intel Xeon).", "r²SCAN+rVV10 single point on a slab in our DFT code, with a search for lower electronic states, 2 runs (68 to 74 atoms): 191 to 202 s each on 16 vCPUs (AMD EPYC).", "optB88-vdW single point on a slab in our DFT code, with a search for lower electronic states, 2 runs (68 to 74 atoms): 41 to 55 s each on 16 vCPUs (AMD EPYC, Intel Xeon).", "RPBE single point on a slab in our DFT code, with a search for lower electronic states, 2 runs (68 to 74 atoms): 47 to 58 s each on 16 vCPUs (AMD EPYC).", "rev-vdW-DF2 force constants of an adsorbate by finite differences in our DFT code (74 atoms): 1,336 s on 16 vCPUs (AMD EPYC)."]}